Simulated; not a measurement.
{"fragment": "CH3CHC", "formula": "C3H4", "face": "PtSi(011)", "about": "Part of a network of reactions for the thermal atomic layer deposition of PtSi on itself. The slab was cut from the crystal at rev-vdW-DF2's lattice (a = 5.657, b = 3.626, c = 5.967 Å), and is 8.2 Å thick, with its lowest 50% of atoms held and Si outermost. In rev-vdW-DF2 it had the lowest surface energy of 37 endings of 9 low-index faces that aren't polar, each in its smallest cell, at chemical potentials midway between those of the film's equilibria with its two neighbouring solids. In rev-vdW-DF2's tests of this slab with Cl, CO and an adatom, a finer k-mesh than the energies' moved an energy of adsorption by up to 0.02 eV (1.4%), and more held layers by 0.11 eV (9.7%), where the percentages are of those energies' mean size.", "method": "Plane-wave PAW DFT. rev-vdW-DF2 made the structures and vibrations, from starts that learned potentials proposed, and r²SCAN+rVV10, optB88-vdW and RPBE are single points on those structures. optB88-vdW is close kin to rev-vdW-DF2, so their agreement shows little, and RPBE has no dispersion, so it binds large fragments too weakly. A star marks what is adsorbed. Each fragment is alone in its cell on a clean face, where a film that grows is crowded and rough. Energies are electronic, with no zero-point energy unless they say so. The slab is Pt48Si48, with its lowest 48 atoms held, in a cell of 1.58 nm² by 25 Å, with a dipole correction. Its k-mesh is 2×2 shifted for structures and 2×2 shifted for energies, which are extrapolated from a Gaussian smearing of 0.2 eV. Each energy had a search for lower electronic states. rev-vdW-DF2's also tested for a magnet, and the other methods have spin only where it found one. Free molecules and solids were relaxed in rev-vdW-DF2 too, in cells and meshes of their own, and each method has one cutoff for them and the slab. Atoms count as bonded within 1.22 times the sum of their covalent radii plus 0.1 Å, and hollows of different stacking aren't told apart. Wavenumbers are with the slab held still, so by the reduced mass the stretch of a bond to one of its atoms is too low, by up to about half where that atom is much the lighter.", "search": "The learned potential PET-MAD relaxed 112 starts, which were made by docking it at random sites. It then tried 64 changes to the lowest. Another learned potential relaxed 144 more starts. DFT relaxed 5 of the proposed structures.", "known_errors": ["Against 9 binding energies of H, O and small molecules on Ru, Rh and Ir, derived from measurements, the mean absolute error was 0.33 eV (29% of the mean size) in rev-vdW-DF2, 0.49 (43%) in r²SCAN+rVV10, 0.33 (29%) in optB88-vdW and 0.29 (25%) in RPBE. In rev-vdW-DF2, all of them were too strong. RPBE's error is mostly that of NH₃ and two alkanes, which it binds too weakly or not at all. In rev-vdW-DF2, 7 differences between them of over 0.2 eV (0.61 on average) were 25% off, and 100% had the right sign. So rev-vdW-DF2 missed our pass mark (0.2 eV and 25%, with differences under 50% off and 85% right in sign). Trends between faces are barely tested. No measured case had a halogen, a precursor or a large ligand, or was on Mo or a compound.", "A random 75 early fragments were searched again, about three times as hard and from another seed. In rev-vdW-DF2 that found a state over 0.1 eV lower (3% of a mean formation energy) in 6 of them, by at most 0.8 eV. The larger ones among them had had about 50 to 65 starts on PET-MAD, where later ones have 112."], "formation_energy_eV": {"reaction": "3 CH4(g) → CH3CHC* + 4 H2(g)", "rev-vdW-DF2": 3.44, "r²SCAN+rVV10": 3.68, "optB88-vdW": 3.34, "RPBE": 4.02, "range": "0.68 eV, 19% of their mean size (0.34 eV without RPBE)", "signs": "agree"}, "in_rev-vdW-DF2": {"bonded": "C to 2 Si", "bonds_to_the_slab_Å": {"C1–Si(s)": [1.91, 1.92]}, "own_bonds_Å": {"C1–C2": 1.34, "C2–H3": 1.1, "C2–C4": 1.49, "C4–H5": 1.1, "C4–H6": 1.1, "C4–H7": 1.1}, "bader_charge_e": -1.19, "bader_charges_e": {"C1": -1.3, "C2": -0.0, "H3": 0.03, "C4": 0.03, "H5": 0.01, "H6": 0.02, "H7": 0.02}, "work_function_eV": {"clean": 5.07, "with_it": 4.66}, "largest_move_of_a_slab_atom_Å": 1.05, "wavenumbers_cm-1": "26 90 142 178 258 380 412 637 773 934 1009 1081 1261 1350 1414 1421 1571 2920 2970 2997 3014", "poses_and_their_eV_above_it_on_the_structures_mesh": [["C to 2 Si", 0.0], ["C to 2 Si", 0.02], ["C to 1 Pt and 1 Si", 0.04], ["C to 2 Pt and 2 Si; C to 1 Si", 0.42]], "structure_Å": "C1 0.00 0.00 1.47; C2 0.24 -0.40 2.73; H3 0.75 0.30 3.42; C4 -0.10 -1.74 3.29; H5 -0.59 -2.38 2.55; H6 0.81 -2.25 3.65; H7 -0.77 -1.64 4.17; Si(s) 0.42 1.54 0.40; Si(s) -0.83 -0.82 -0.03"}, "notes_on_the_results": {"doubts": ["It moves an atom of the slab by 1.05 Å, so it doesn't simply lie on the face as that was cut."]}, "run_times": ["a search for a fragment's poses with the learned potential PET-MAD (103 atoms): 496 s on 16 vCPUs (AMD EPYC).", "relaxations with a learned potential, and not DFT (103 atoms): 25 s on one shared H100.", "rev-vdW-DF2 relaxation of a slab, 6 runs (96 to 103 atoms): 43 to 295 s each on 16 vCPUs (AMD EPYC, Intel Xeon).", "rev-vdW-DF2 single point on a slab, with a search for lower electronic states, 3 runs (96 to 103 atoms): 25 to 431 s each on 16 vCPUs (AMD EPYC, Intel Xeon).", "r²SCAN+rVV10 single point on a slab, with a search for lower electronic states, 2 runs (96 to 103 atoms): 137 to 171 s each on 16 vCPUs (AMD EPYC).", "optB88-vdW single point on a slab, with a search for lower electronic states, 2 runs (96 to 103 atoms): 40 to 42 s each on 16 vCPUs (AMD EPYC).", "RPBE single point on a slab, with a search for lower electronic states, 2 runs (96 to 103 atoms): 25 to 38 s each on 16 vCPUs (AMD EPYC).", "rev-vdW-DF2 force constants of an adsorbate by finite differences in the DFT code, 2 runs (103 atoms): 381 to 674 s each on 16 vCPUs (AMD EPYC)."]}